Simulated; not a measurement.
{"formula": "Tl3OI", "space_group": "P6_3/mmc", "property": "Bader charges", "method": {"name": "r²SCAN+rVV10, with Bader's analysis of the density", "program": "our DFT code", "known_error": "In our tests on over 100 crystals, our DFT code's and VASP's mean charges of an element differed by 0.01 e in the median, and by about 0.3 e at most, in perchlorates, where our DFT code's match a calculation with all the electrons."}, "notes": ["A Bader charge is not an oxidation state: in a salt it's usually smaller, and in an alloy it also counts how the atoms share the space.", "Our own script averages the atoms' charges, and gives any maximum of the density on a bond between two like atoms of a non-metal or metalloid to those atoms.", "The values leave out spin–orbit coupling.", "The remaining notes are on the crystal's structure and ground state.", "The gap in r²SCAN+rVV10 is typically 20 to 30% too narrow, by our tests.", "With spin–orbit coupling a gap in r²SCAN+rVV10 is usually too narrow, so it needn't be nearer the real one than the gap without."], "structure": {"cell": {"a": 7.179, "c": 6.392}, "sites": [["Tl", "6h", 0.8401, 0.6802, 0.25], ["O", "2a", 0, 0, 0], ["I", "2c", "1/3", "2/3", 0.25]], "relaxed_in": "r²SCAN+rVV10", "starting_structure": "a calculated one, made by putting other elements into a structure from the Materials Project or the Crystallography Open Database and relaxing it with the learned potential PET-OMat"}, "values": {"mean_charges_e": {"Tl": 0.59, "O": -1.19, "I": -0.6}, "mean_basin_volumes_Å3": {"Tl": 28.8, "O": 13.5, "I": 42.9}}, "ground_state": {"method": "r²SCAN+rVV10", "program": "our DFT code", "energy_above_hull_meV_per_atom": 0, "magnetic_order": "none"}, "run_times": {"this_property": ["Our DFT code, r²SCAN+rVV10 single point with Bader charges (10 atoms, 162 k-points): 12 s on 4 vCPUs (AMD EPYC)."]}}